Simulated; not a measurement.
{"formula": "K2LiGeBr5", "space_group": "Cmc2_1", "property": "effective masses", "method": {"name": "r²SCAN+rVV10 without spin–orbit coupling or phonons, as the bare bands' conductivity masses, averaged over each edge's carriers at 300 K", "program": "The DFT code and BoltzTraP2 26.3.1", "known_error": "In our tests against HSE06 with spin–orbit coupling, r²SCAN's mean masses were 8% off for the electrons of 12 semiconductors and 13% off for the holes of nine, which were mostly too light."}, "notes": ["A carrier's mass is the harmonic mean over directions.", "The distance to the next band is the least at one k-point, among the states within 0.1 eV of the edge.", "Values are capped at 50 mₑ. A heavier mass is only rough, and the interpolation's noise can make it far too light.", "Coordinates of k are in the reciprocal axes of the conventional cell.", "The remaining notes are on the crystal's structure and ground state.", "The gap of a halide in r²SCAN+rVV10 is typically 25 to 35% too narrow, by our tests."], "caution": "The crystal's structure or ground state is in some doubt; see the notes after the results.", "values": {"electron_mass_mₑ": 0.68, "electron_masses_by_direction_mₑ": {"along a": 0.27, "along c": 1.5, "along b": "over 50"}, "electron_density_of_states_mass_mₑ": 1.8, "effective_density_of_conduction_states_at_300_K_per_cm3": 6.3e+19, "conduction_bottom_at": "zone-boundary point k = (0, 1, 0)", "distance_to_the_next_conduction_band_eV": 0.07, "hole_mass_mₑ": 1.1, "hole_masses_by_direction_mₑ": {"along a": 0.8, "along b": 1.3, "along c": 1.4}, "hole_density_of_states_mass_mₑ": 1.6, "effective_density_of_valence_states_at_300_K_per_cm3": 5.3e+19, "valence_top_at": "near k = (0.28, 0.95, 0.02)", "distance_to_the_next_valence_band_eV": 0.09}, "structure": {"cell": {"a": 4.243, "b": 18.695, "c": 13.327}, "sites": [["K", "4a", 0, 0.1027, 0], ["K", "4a", 0, 0.1266, 0.3749], ["Li", "4a", 0, 0.4408, 0.2334], ["Ge", "4a", 0, 0.2126, 0.6607], ["Br", "4a", 0, 0.0553, 0.6349], ["Br", "4a", 0, 0.2794, 0.0188], ["Br", "4a", 0, 0.3056, 0.3037], ["Br", "4a", 0, 0.3533, 0.6815], ["Br", "4a", 0, 0.5004, 0.3954]], "relaxed_in": "r²SCAN+rVV10", "starting_structure": "a calculated one from the Alexandria database"}, "ground_state": {"method": "r²SCAN+rVV10", "program": "dft", "energy_above_hull_meV_per_atom": 20, "magnetic_order": "none"}, "notes_on_the_results": {"notes": ["Electrons, whose edge lies at the zone-boundary point k = (0, 1, 0): 0.27 mₑ along a, 1.51 along c and 440 along b, with a harmonic mean of 0.68. Their density-of-states mass, with all bands and valleys, is 1.84 mₑ. At the edge's own wavevector, the next band lies 0.28 eV higher. Among the states within 0.1 eV of the edge, that vertical distance falls to about 0.07 eV.", "The remaining notes are on the crystal's structure and ground state.", "The crystal's relaxation moved far from the starting structure."]}, "run_times": {"this_property": ["r²SCAN+rVV10 single point with band energies, 6 runs (18 atoms, 20 k-points): from 14 s (bands at 28 k-points) to 1.8 min (bands at 320 k-points) on 16 vCPUs, summing to 4.5 min.", "r²SCAN+rVV10 single point with band energies (18 atoms, 20 k-points, bands at 1 k-point): 28 s on 4 vCPUs (Intel Xeon).", "BoltzTraP2, band interpolation and Boltzmann transport (18 atoms, 4 bands, 477 irreducible k-points): 8 s on 4 vCPUs (AMD EPYC).", "Together these used 75 vCPU-minutes."]}}